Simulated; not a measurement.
{"formula": "Cu2FeSn3S8", "space_group": "R-3m", "property": "phonon spectrum", "method": {"name": "harmonic phonons by finite displacements in r²SCAN", "program": "The DFT code for the forces and phonopy 4.13 for the interpolation, with our own scripts for the force constants and sums", "known_error": "Our tests against measurement had no spectrum whose electrons changed their state."}, "notes": ["Wavevectors q are in the reciprocal axes of the conventional cell.", "The values leave out spin–orbit coupling.", "The remaining notes are on the crystal's structure and ground state.", "A non-collinear magnetic order, of which none was calculated, may be lower.", "r²SCAN can give a metal moments that are too large, or that the real one lacks, and can choose the wrong order."], "caution": "Some of these results are doubtful; see the notes after them.", "structure": {"cell": {"a": 7.367, "c": 17.865}, "sites": [["Cu", "6c", 0, 0, 0.3855], ["Fe", "3a", 0, 0, 0], ["Sn", "9d", 0.5, 0, 0.5], ["S", "6c", 0, 0, 0.2515], ["S", "18h", 0.1584, 0.8416, 0.0823]], "relaxed_in": "r²SCAN", "starting_structure": "a calculated one from the Materials Project"}, "values": {"has_imaginary_modes": null, "highest_frequency_cm-1": null, "mean_frequency_cm-1": null, "zero_point_energy_meV_per_atom": null, "vibrational_entropy_J_per_K_mol_atoms": null, "isochoric_heat_capacity_J_per_K_mol_atoms": null}, "ground_state": {"method": "r²SCAN", "program": "dft", "energy_above_hull_meV_per_atom": 6, "magnetic_order": "antiferromagnetic"}, "notes_on_the_results": {"notes": ["The spectrum isn't settled, since shifts of the atoms by about 0.003 Å changed the energy or the moments by more than harmonic forces allow.", "So the following numbers, which the forces give all the same, don't count as values. They may be far off, and show neither that the crystal is stable nor that it would distort. They were found by frozen waves at 6 distinct wavevectors, interpolated by phonopy from a superlattice that is at least 14 Å across. Its magnetic state has less symmetry than its space group, as has any distortion that comes with it, which can split modes, and where it makes two kinds of one named point, the softer is listed. The lowest mode is 478i cm⁻¹ at q = (0, 0, 3/2).", "At Γ the optical modes are at 66, 68, 70, 81, 83, 93, 95, 100, 100, 110, 113, 162, 178, 178, 178, 192, 197, 212, 214, 225, 228, 228, 235, 236, 241, 246, 258, 261, 266, 275, 293, 293, 306, 308, 320, 320, 339, 354 and 489 cm⁻¹. No mode elsewhere is higher.", "On the zone's boundary, where a wave doubles the cell, the lowest mode at each point is 478i cm⁻¹ at q = (0, 0, 3/2), 423i cm⁻¹ at q = (0, 1/2, 1) and 71i cm⁻¹ at q = (1/2, 0, 1/2).", "With every imaginary mode, which is 4.1% of all, taken as a real one of the same size, the sums over the zone give a mean frequency of 202 cm⁻¹, a zero-point energy of 37.6 meV per atom, and at 298 K an entropy of 30.8 and a heat capacity of 22.7 J/(K·mol of atoms).", "The remaining notes are on the crystal's structure and ground state.", "In its magnetic order, a distortion shifts atoms by up to 0.02 Å, which is averaged out in the structure that is given.", "The ground state's bands, in r²SCAN, touch or overlap only slightly, and that functional can close a real gap.", "Spin–orbit coupling takes the ground state's density of states at the Fermi level from 0.04 to 0.14 per eV per atom."]}, "run_times": {"this_property": ["r²SCAN single point, 120 runs (spin-polarised): from 99 s (28 atoms, 96 k-points) to 20 min (56 atoms, 48 k-points) on 16 vCPUs (AMD EPYC), summing to 16 h.", "phonopy, phonon spectrum and thermal properties from given force constants (14 atoms): 2 s on 4 vCPUs (AMD EPYC).", "Together these used 252 vCPU-hours."]}}